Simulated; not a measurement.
{"formula": "BaSmFe2O5", "space_group": "P4/mmm", "property": "electric field gradients and quadrupole couplings", "method": {"name": "r²SCAN+U (U = 2.5 eV on Fe)", "program": "our DFT code", "known_error": "In our tests on 74 crystals, none a known magnet or with a U, 83 quadrupole couplings lay typically 10% from the measured ones, but small ones can be far off, and in four salts with nearly degenerate d orbitals Fe's Mössbauer splittings were mostly 1.6 to 3 times too large."}, "notes": ["The gradients are for atoms at rest. Vzz is the tensor's principal value of largest size. A coupling is the size of eQVzz/h, for the isotope's tabulated quadrupole moment Q (Stone, IAEA, INDC(NDS)-0833, 2021). A site's number counts its element's sites in the structure's order.", "The gradients are those of the magnetic state, whose order, uneven filling of the orbitals or slight distortion can give a site a gradient or an asymmetry that the structure's symmetry forbids. Where it makes a site's atoms differ, the largest is given. An NQR line leaves out the hyperfine field of that order, which would split it.", "Any hyperfine field from the 4f moments of Sm is left out.", "The remaining notes are on the crystal's structure and ground state.", "Sm is calculated as trivalent, with its 4f electrons held in the core, so their moment and levels are left out. Its PAW file is pslibrary's, regenerated with an added f projector that was set by agreement with VASP.", "Sm's empty 4f level may really lie below the conduction band, and narrow the gap.", "In our tests on oxides, the gap in r²SCAN with a U missed measured ones by 0.5 eV on average, and was about as often too wide as too narrow.", "r²SCAN+U can choose the wrong magnetic order, or give one to a crystal that really has none."], "caution": "The crystal's structure or ground state is in some doubt; see the notes after the results.", "values": {"sites": {"Ba": {"Vzz_1e21_V_per_m2": 8.46, "asymmetry": 0.0, "isotope": "137Ba", "quadrupole_coupling_size_MHz": 48.3, "highest_NQR_line_MHz": 24.1}, "Sm": {"Vzz_1e21_V_per_m2": null}, "Fe": {"Vzz_1e21_V_per_m2": -1.06, "asymmetry": 0.0}, "O1": {"Vzz_1e21_V_per_m2": 5.67, "asymmetry": 0.0, "Vzz_axis": "along c (towards a neighbouring Fe)", "isotope": "17O", "quadrupole_coupling_size_MHz": 3.51, "highest_NQR_line_MHz": 1.05}, "O2": {"Vzz_1e21_V_per_m2": 5.0, "asymmetry": 0.24, "Vzz_axis": "at right angles to c (towards a neighbouring Fe)", "isotope": "17O", "quadrupole_coupling_size_MHz": 3.09, "highest_NQR_line_MHz": 0.917}}}, "structure": {"cell": {"a": 3.957, "c": 7.528}, "sites": [["Ba", "1a", 0, 0, 0], ["Sm", "1b", 0, 0, 0.5], ["Fe", "2h", 0.5, 0.5, 0.268], ["O", "1c", 0.5, 0.5, 0], ["O", "4i", 0, 0.5, 0.3057]], "relaxed_in": "r²SCAN+U (U = 2.5 eV on Fe)", "starting_structure": "a calculated one from the Open Quantum Materials Database"}, "ground_state": {"method": "r²SCAN+U", "program": "our DFT code", "energy_above_hull_meV_per_atom": 24, "magnetic_order_without_4f_moments": "antiferromagnetic"}, "notes_on_the_results": {"notes": ["In 10²¹ V/m², Vzz comes out as −0.86 (asymmetry 0.00) at Sm. That isn't given as a value, since the 4f electrons are frozen as a round shell, which leaves out their own gradient.", "By Löwdin's projections, O1's p orbital along the axis of Vzz holds 1.65 electrons, and the two across it 1.73 each on average; O2's p orbital along the axis of Vzz holds 1.66 electrons, and the two across it 1.73 each on average. These counts move charge from anions to cations, so they compare only between sites with like neighbours, and to about 0.03 electron. In our tests an imbalance of under 0.2 electron followed the gradient poorly.", "The remaining notes are on the crystal's structure and ground state.", "The crystal's relaxation began in space group Pmmm with 9 atoms in the primitive cell, and ended within 0.03 Å of the higher symmetry of space group P4/mmm.", "Another structure of this formula, one built by analogy with a form of BaDyFe₂O₅, in space group Pmma, lies 16 meV per atom below the crystal.", "The lowest calculated mixture of competing phases rests on the fitted energy of Fe, with which that metal's compounds are usually off by 0.1 eV for each of its atoms, and seldom by over 0.3. Alloys and other metal-rich compounds of Fe are left out in r²SCAN+U, and one of them might lower the mixture."]}, "run_times": {"this_property": ["Our DFT code, r²SCAN+U single point with electric field gradients (18 atoms, 400 k-points, spin-polarised): 21 s on 16 vCPUs (AMD EPYC).", "Our DFT code, r²SCAN+U single point (18 atoms, 400 k-points, spin-polarised): 33 s on 16 vCPUs (AMD EPYC).", "Together these used 14 vCPU-minutes."]}}